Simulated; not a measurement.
{"formula": "UNTe", "space_group": "P4/nmm", "property": "relaxed structure and formation energy", "method": {"name": "r²SCAN", "program": "dft", "known_error": "On layered and molecular crystals in our tests, it missed measured formation enthalpies by 0.09 eV per atom on average, and without dispersion forces made volumes 4% too large."}, "notes": ["A learned potential took the relaxation's first steps, and DFT finished it. No distortion of lower symmetry was looked for, except any that an order of spins or orbitals brings, so the crystal may be unstable against one.", "The values with spin–orbit coupling rest on a further run, with no atom moved and the spins started along c. All the others leave it out. With Pa to Cm we haven't tested the coupling's effect on the formation energy, which can differ much between functionals.", "The hull is built from a list of measured and predicted phases of these elements, in the same method. Most of those were relaxed by a learned potential and then loosely by DFT, which in a few left the potential's cell as it was.", "In our tests the cohesive energies of Th to Cm missed by up to 1 eV per atom.", "The states at the Fermi level are averaged over about 0.1 eV.", "The formation energy is relative to α-U, N₂ molecules and trigonal Te.", "Our list of phases has no other structure of this formula, so none was compared.", "A partly filled 5f shell has several states in r²SCAN, and a calculation can end in one that is up to 0.1 eV per atom above the lowest, with another gap and another ranking of the magnetic orders. In our tests, r²SCAN's volumes for metals with moments on uranium ran from 4% too small to 7% too large. In our tests against measurement, r²SCAN bound U₂N₃ too strongly, by 0.12 to 0.15 eV per atom, though it had UN's formation energy right.", "The moments on uranium are the spins alone, without the orbital moment, which opposes the spin and is usually as large or larger. The real moments on uranium, and their order, may be quite different, and in many such metals they vanish.", "Uranium has no stable isotope, so this crystal is radioactive.", "DFT can miss strong correlation in the 5f bands of uranium, so the real states at the Fermi level may be quite different.", "r²SCAN can give a metal moments that are too large, or that the real one lacks, and can choose the wrong order."], "caution": "Some of these results are doubtful; see the notes after them.", "values": {"formation_energy_eV_per_atom": -1.447, "energy_above_hull_meV_per_atom": 0, "cohesive_energy_eV_per_atom": 5.62, "band_gap_eV": 0.0, "states_at_fermi_level_per_eV_per_atom": 0.55, "unenhanced_sommerfeld_coefficient_mJ_per_K2_per_mol_of_atoms": 1.29, "density_g_per_cm3": 9.6, "volume_Å3_per_atom": 21.89, "magnetic_order": "ferromagnetic", "kind_of_order_is_decided_in_this_method": false, "net_moment_μB_per_formula_unit": 1.0, "formation_energy_with_spin_orbit_eV_per_atom": -1.505, "band_gap_with_spin_orbit_eV": 0.0, "states_at_fermi_level_with_spin_orbit_per_eV_per_atom": 0.68, "dimensions_of_bonding": 2, "is_polar": false, "nearest_neighbours_Å": {"U–N": 2.26, "U–Te": 3.24}, "neighbours": {"U": "4 N at 2.26 Å and 4 Te at 3.24 Å [UN₄Te₄ square antiprism; 1 more Te at 4.07 Å]", "N": "4 U at 2.26 Å", "Te": "4 U at 3.24 Å"}, "shortest_distances_of_other_pairs_Å": {"U–U": 3.6}, "lowest_mixture_of_other_formulas": [{"formula": "U2N2Te", "space_group": "I4/mmm", "share_of_atoms": 0.833, "formation_energy_eV_per_atom": -1.671, "structure_is_from": "the Materials Project"}, {"formula": "Te", "share_of_atoms": 0.167}], "energy_above_that_mixture_meV_per_atom": -54}, "measured": ["Measured at an unlisted temperature: a = 3.917 Å and c = 7.495 Å (Amoretti et al., Journal of the Less-Common Metals 121, 233, 1986; COD 1523187). The relaxed volume is 14.2% larger. In the measured cell, the relaxed fractional coordinates put every atom within 0.29 Å of its measured place.", "Measured: density 10.24 g/cm³ (PbFCl type, measured directly, not X-ray density, direct density measurement).", "Measured: volume 19.16 Å³/atom (diffraction)."], "structure": {"origin_choice": 2, "cell": {"a": 3.867, "c": 8.783}, "sites": [["U", "2c", 0.25, 0.25, 0.1329], ["N", "2a", 0.75, 0.25, 0], ["Te", "2c", 0.25, 0.25, 0.6691]], "relaxed_in": "r²SCAN", "before_relaxation": {"source": "a measured one from the Crystallography Open Database", "space_group": "P4/nmm", "origin_choice": 2, "cell": {"a": 3.917, "c": 7.495}, "sites": [["U", "2c", 0.25, 0.25, 0.155], ["N", "2a", 0.75, 0.25, 0], ["Te", "2c", 0.25, 0.25, 0.631]]}}, "notes_on_the_results": {"notes": ["Its volume ends 14% larger and its cell's c ends 17% longer than in the measured structure from which it began, which is beyond the usual error.", "The strongest bonds, judged by their lengths, form layers, and the shortest contact between those is Te–Te at 4.04 Å.", "The relaxed crystal is itself among the listed phases, one from the Materials Project, and the Materials Project or the COD lists a sample in its space group.", "The magnetic order is undecided, since the lowest states are too close to rank with confidence.", "A distortion to a lower symmetry strains the crystal by up to 0.5%, which is averaged out in the structure that is given."]}, "run_times": {"relaxation_and_ground_state": ["r²SCAN single point, 16 runs: from 15 s (6 atoms, 72 k-points, spin-polarised) to 2.8 min (6 atoms, 392 k-points, spin-polarised, light settings) on 4 vCPUs, summing to 12 min.", "r²SCAN single point, 9 runs (spin-polarised): from 15 s (12 atoms, 196 k-points, light settings) to 76 s (24 atoms, 96 k-points, light settings) on 16 vCPUs (AMD EPYC), summing to 5.4 min.", "r²SCAN relaxation, 11 runs (spin-polarised): from 28 s (6 atoms, 294 k-points, 4 steps) to 10 min (24 atoms, 80 k-points, 12 steps) on 16 vCPUs (AMD EPYC), summing to 26 min.", "r²SCAN relaxation, unconverged (6 atoms, 300 k-points, spin-polarised, 30 steps): 4.7 min on 16 vCPUs (AMD EPYC).", "r²SCAN single point with band energies (6 atoms, 648 k-points, bands at 289 k-points, spin-polarised): 36 s on 16 vCPUs (AMD EPYC).", "r²SCAN single point with band energies (6 atoms, 648 k-points, bands at 4 k-points, spin-polarised): 97 s on 4 vCPUs (AMD EPYC).", "r²SCAN single point with density of states (6 atoms, 144 k-points, 1,152-point k-mesh for the density of states, spin-polarised): 20 s on 16 vCPUs (AMD EPYC).", "r²SCAN+SOC single point with density of states (6 atoms, 144 k-points, 1,152-point k-mesh for the density of states): 71 s on 16 vCPUs (AMD EPYC).", "Together these used 11 vCPU-hours."]}}